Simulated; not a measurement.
{"formula": "CaPd6Ag5", "space_group": "Immm", "property": "orbital make-up of the electronic states", "method": {"name": "r²SCAN, with Löwdin's projections of the states", "program": "our DFT code", "known_error": "In our tests on 61 crystals, our DFT code and VASP agreed within 0.05 eV on a centre and 1 point on a share nine times in ten, but another choice of orbitals often changes a share by 10 to 60% of itself, and typically moves a centre by 0.1 eV, or by 0.3 for an early metal's d and 0.7 for a metal's p."}, "notes": ["Our DFT code projects the states on free atoms' orbitals, made orthogonal by Löwdin's method, and our own script averages over energy, so counts and shares are approximate.", "A shell's centre is the mean energy of the middle 80% of its filled states, over all its element's atoms, and its marks are the means around their 10% and 90% points. Its count includes its share of the bonds, so a formally empty shell has one too.", "Energies are from the Fermi level, and states are counted down to −12 eV. A shell may have gaps between its marks, so its centre is a mean and needn't be a level. Weight in a distant band can pull a mark far out, and the centre too.", "Densities of states are of both spins, and are converged to about 5%, except beside narrow peaks and in dips. Those at the Fermi level are averaged over about 0.1 eV, so beside a steep edge they take in its tail.", "The rest of the states lies in shells that aren't named, such as most elements' outer s, or in no orbital, as between the atoms. Most metals' empty p shells aren't projected on, so their neighbours' counts and shares take in part of that weight.", "The empty d shell of Ca is projected on for the shares, and not for the counts.", "The d shell of Ca is wide enough to take in part of the neighbours' states, so its weight at the Fermi level can be too high."], "structure": {"cell": {"a": 4.132, "b": 7.812, "c": 12.335}, "sites": [["Ca", "2a", 0, 0, 0], ["Pd", "4h", 0, 0.244, 0.5], ["Pd", "8l", 0, 0.252, 0.1683], ["Ag", "2d", 0.5, 0, 0.5], ["Ag", "4i", 0, 0, 0.3329], ["Ag", "4j", 0.5, 0, 0.1711]], "relaxed_in": "r²SCAN", "starting_structure": "a calculated one from the Alexandria database"}, "values": {"filled_shells": {"Pd 4d": {"electrons_per_atom": 9.5, "centre_eV": -2.01, "lower_mark_eV": -4.2, "upper_mark_eV": -0.8}, "Ag 4d": {"electrons_per_atom": 9.8, "centre_eV": -4.33, "lower_mark_eV": -5.3, "upper_mark_eV": -2.2}}, "states_at_the_fermi_level_per_eV_per_atom": 0.36, "mean_states_per_eV_per_atom_in_ranges_from_the_fermi_level": {"−1.5 to 0 eV": 1.37, "−0.3 to 0 eV": 0.4, "0 to 0.3 eV": 0.3, "0 to 1.5 eV": 0.25}, "shares_at_the_fermi_level_percent": {"Pd 4d": 51, "Ag 4d": 7, "Ca 3d": 4, "the rest": 38}, "states_at_the_fermi_level_per_eV_per_atom_of_its_element": {"Ca 3d": 0.19, "Pd 4d": 0.37, "Ag 4d": 0.057}}, "ground_state": {"method": "r²SCAN", "program": "our DFT code", "energy_above_hull_meV_per_atom": 42, "magnetic_order": "none"}, "notes_on_the_results": {"notes": ["Within 1.5 eV of the Fermi level the density of states, per eV and atom and averaged over about 0.1 eV, is highest (2.26) at −1.20 eV. It stays above half of that from −2.98 to −0.63 eV, which reaches beyond those 1.5 eV. Within 1.5 eV of the Fermi level it is lowest (0.20) at +1.40 eV."]}, "run_times": {"this_property": ["Our DFT code, r²SCAN single point with density of states, 2 runs (12 atoms, 10×10×10 k-mesh, 18×18×18 k-mesh for the density of states): 72 s to 2.4 min each on 16 vCPUs.", "Of these, the runs added for the analysis of the shells (methods run: r²SCAN) used 19 vCPU-minutes.", "Of these, the runs added for the analysis of the Fermi level (methods run: r²SCAN) used 38 vCPU-minutes.", "A calculation may also rest on runs that weren't added for it."]}}